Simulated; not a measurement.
{"formula": "Cd3PI2Br", "space_group": "Pm", "property": "electric field gradients and quadrupole couplings", "method": {"name": "r²SCAN+rVV10", "program": "dft", "known_error": "In our tests on 74 crystals, 83 quadrupole couplings of various elements lay typically 10% from the measured ones, and within 25% four times in five, though small ones can be far off."}, "notes": ["The gradients are for atoms at rest. Vzz is the tensor's principal value of largest size. A coupling is the size of eQVzz/h, for the isotope's tabulated quadrupole moment Q (Stone, IAEA, INDC(NDS)-0833, 2021). A site's number counts its element's sites in the structure's order.", "Spin–orbit coupling is left out, which can move the gradients at and beside I. In our tests it moved some heavy elements' by next to nothing, and Bi's in Bi₂Se₃ by over half.", "The remaining notes are on the crystal's structure and ground state.", "The gap in r²SCAN+rVV10 is typically 20 to 30% too narrow, by our tests."], "values": {"sites": {"Cd1": {"Vzz_1e21_V_per_m2": -14.8, "asymmetry": 0.28}, "Cd2": {"Vzz_1e21_V_per_m2": -14.5, "asymmetry": 0.24}, "Cd3": {"Vzz_1e21_V_per_m2": -22.4, "asymmetry": 0.22}, "P": {"Vzz_1e21_V_per_m2": 1.14, "asymmetry": 0.35}, "I1": {"Vzz_1e21_V_per_m2": -38.4, "asymmetry": 0.38, "isotope": "127I", "quadrupole_coupling_size_MHz": 638, "highest_NQR_line_MHz": 186}, "I2": {"Vzz_1e21_V_per_m2": -22.3, "asymmetry": 0.13, "isotope": "127I", "quadrupole_coupling_size_MHz": 372, "highest_NQR_line_MHz": 111}, "Br": {"Vzz_1e21_V_per_m2": -17.5, "asymmetry": 0.11, "Vzz_axis": "at 76° to its shortest bond (to Cd)", "isotope": "79Br", "quadrupole_coupling_size_MHz": 131, "highest_NQR_line_MHz": 65.6}}}, "structure": {"cell": {"a": 7.127, "b": 4.41, "c": 7.592, "beta": 90.94}, "sites": [["Cd", "1a", 0, 0, 0], ["Cd", "1a", 0.4608, 0, 0.7373], ["Cd", "1b", 0.017, 0.5, 0.5807], ["P", "1a", 0.1155, 0, 0.6958], ["I", "1a", 0.6182, 0, 0.0803], ["I", "1b", 0.1465, 0.5, 0.2116], ["Br", "1b", 0.6207, 0.5, 0.5719]], "relaxed_in": "r²SCAN+rVV10", "starting_structure": "a calculated one, made by putting other elements into a structure from the Materials Project or the Crystallography Open Database and relaxing it with the learned potential PET-OMat"}, "ground_state": {"method": "r²SCAN+rVV10", "program": "dft", "energy_above_hull_meV_per_atom": 32, "magnetic_order": "none"}, "notes_on_the_results": {"notes": ["By Löwdin's projections, Br's p orbital along the axis of Vzz holds 1.95 electrons, and the two across it 1.85 each on average. These counts move charge from anions to cations, so they compare only between sites with like neighbours, and to about 0.03 electron. In our tests an imbalance of under 0.2 electron followed the gradient poorly."]}, "run_times": {"this_property": ["r²SCAN+rVV10 single point with electric field gradients (7 atoms, 168 k-points): 44 s on 4 vCPUs (Intel Xeon).", "r²SCAN+rVV10 single point (7 atoms, 168 k-points): 59 s on 4 vCPUs (Intel Xeon).", "Together these used 6.9 vCPU-minutes."]}}